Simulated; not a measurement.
{"material": "amorphous SiO₂/largely crystalline HfO₂ with an oxide layer of 75% Lu and 25% V", "family": "dipole layers between amorphous silica and largely crystalline hafnia", "design": {"dopant": "Lu", "codopant": "V", "share": 25}, "added_cations_1e14_per_cm2": {"Lu": 5.44, "V": 1.81}, "method": "Learned potentials made this structure. NEP89 quenched the two films, and PET-MAD relaxed them, and then, with every mass set to 25 u, melted the middle of the stack at 5000 K, held it at 3200 K for 4.5 ps, cooled it to 1400 K in 9 ps and then to 100 K, and relaxed it. r²SCAN at 500 eV (PAW, Γ point, dipole correction) then relaxed it for up to 12 steps, towards 0.12 eV/Å. Atoms tagged 0 stayed where the potentials put them, and those tagged 2 moved as one body. The undoped stacks' and crystalline oxides' values were calculated beforehand in the DFT code, with the same PAW files. A threshold shift is the vacuum step of a blank, which is the same stack with a layer of HfO₂, less this stack's.", "check_against_measurements": "This method missed its check: for six elements, differences between mean shifts were 0.32 V off, where 0.25 was allowed and predicting no change gives 0.44. That supports a large change's direction, and not its size. The other quantities are unchecked. No measured shift was compared for Lu. No measured shift was compared for V.", "limits": "There is no silicon channel, gate metal or fixed charge, and the layer was put at the interface by hand. The potentials have no explicit long-range electrostatics. PET-MAD's energies favour large dipoles more than r²SCAN's do, so it probably exaggerates differences between layers. The slab's free faces can set its gap. The melt's height is fixed by an assumed volume for each oxide, which the added thickness mostly repeats.", "note": "This is one small glass. Its step scatters from glass to glass by 0.6 to 1.2 V, depending on the layer, so only the mean of many is a prediction. A state's shares are as the DFT code divides it among the atoms, and another division would give other shares.", "zero_of_the_shifts": "The blank only adds HfO₂ to HfO₂, which should shift nothing, yet its vacuum step lies 0.26 ± 0.05 V from that of the stack with no layer, for an unknown cause. So the zero of these shifts is unsure by about that much, and those from the blank were mostly more negative than the measured ones. This layer's mean shift is negative from the blank and positive from the stack with no layer, so the calculation doesn't show which way it moves a threshold.", "threshold_shift_of_all_cells_V": {"mean": -0.107, "standard_error": 0.081, "cells": 127, "mean_from_the_stack_with_no_layer": 0.166}, "r2SCAN": {"vacuum_step_hafnia_less_silica_eV": -1.715, "slab_gap_eV": 2.361, "highest_filled_state_shares": {"Si": 0.02, "O": 0.89, "Hf": 0.0, "Lu": 0.09, "V": 0.0}, "lowest_empty_state_shares": {"Si": 0.02, "O": 0.27, "Hf": 0.0, "Lu": 0.0, "V": 0.71}, "threshold_shift_V": 0.754, "largest_force_left_eV_per_angstrom": 0.651, "dopants": {"Lu": {"effective_coordination_number": 5.12, "oxygen_bond_angstrom": 2.202, "share_of_its_oxygens_on_Si": 0.35, "share_of_its_oxygens_on_Hf": 0.61}, "V": {"effective_coordination_number": 3.75, "oxygen_bond_angstrom": 1.722, "share_of_its_oxygens_on_Si": 0.67, "share_of_its_oxygens_on_Hf": 0.0}}, "Si_O_Si_bridges": 41, "oxygens_on_one_Si": 14, "O_O_bonds": 0}, "structure_from_the_learned_potentials": {"cell_angstrom": [10.5, 10.5, 29.0], "elements": "Si O Si O O Si Si O Si O O O O Si O Si O O O O Si O Si O O Si Si Si O O O O Si O O Si O O O Si O O O Si O Si O O O O O O O Si Si O O O O O O O Si Si Si O Si O O Si O O Hf Hf Hf Hf Hf O O O Hf Hf O Hf Hf O O O O O O Hf O O O O O O Hf Hf O Hf O O O O O O Hf O O O Hf O Hf O Hf Hf O O O O O Hf O Hf O O O O O Hf Hf O Hf Hf O O O O O O O O O Lu O O V O O Lu O O Lu V O O O O Lu O Lu O Lu O", "tags": "1111001010010000000001011110000101010010101000101011001100011111111100112221222221112211211212121111121211121212221211212212121212211221211121221111111111111111111111", "positions_angstrom": [[7.849, 5.091, 8.876], [4.286, 2.768, 12.071], [8.117, 3.518, 11.643], [9.114, 4.467, 16.466], [0.617, 8.298, 5.685], [5.634, 7.336, 8.365], [3.567, 4.098, 12.76], [6.863, 6.361, 8.815], [9.171, 9.256, 15.35], [8.092, 10.269, 7.761], [0.619, 5.64, 5.82], [4.853, 8.113, 9.584], [3.835, 1.949, 5.194], [0.667, 4.243, 6.65], [4.625, 6.351, 7.539], [8.202, 0.136, 6.166], [4.425, 3.103, 7.436], [7.179, 9.641, 5.354], [0.771, 4.534, 8.249], [8.822, 2.155, 8.395], [4.677, 1.736, 8.274], [7.665, 4.142, 10.169], [8.435, 2.931, 7.028], [2.463, 9.53, 9.64], [4.317, 4.827, 13.985], [2.184, 6.532, 11.618], [3.818, 1.367, 11.254], [1.352, 7.004, 6.28], [7.817, 1.752, 6.044], [5.42, 7.312, 5.193], [9.778, 3.491, 6.328], [9.578, 2.704, 11.35], [3.579, 0.453, 5.837], [2.161, 3.505, 13.418], [2.006, 3.444, 6.218], [3.764, 8.962, 10.45], [9.753, 10.49, 5.686], [1.272, 7.04, 7.914], [3.102, 7.859, 11.454], [5.799, 8.831, 5.759], [8.031, 9.307, 14.164], [2.869, 7.014, 5.732], [0.444, 0.79, 10.046], [7.788, 0.97, 8.809], [6.238, 1.427, 8.598], [0.658, 9.84, 6.182], [9.608, 7.488, 12.666], [2.009, 0.063, 5.628], [9.321, 5.88, 8.916], [0.725, 9.852, 7.791], [8.255, 0.608, 10.28], [9.296, 0.274, 15.904], [3.978, 0.544, 7.415], [3.627, 3.347, 6.04], [10.385, 5.479, 16.48], [7.183, 2.355, 12.27], [5.976, 8.555, 7.352], [4.214, 4.76, 5.441], [7.401, 4.099, 7.551], [10.375, 8.839, 10.231], [0.09, 8.571, 14.818], [3.868, 1.844, 9.702], [0.155, 7.229, 13.878], [0.466, 5.978, 8.931], [9.65, 1.151, 10.969], [3.132, 5.213, 11.668], [0.897, 9.852, 9.397], [9.509, 7.65, 19.923], [4.566, 9.791, 5.276], [4.319, 6.324, 5.936], [8.315, 4.759, 12.623], [1.106, 6.252, 10.411], [6.995, 4.291, 22.275], [9.582, 2.538, 23.374], [4.332, 9.54, 23.366], [2.755, 0.771, 18.554], [9.584, 9.538, 23.371], [8.435, 0.792, 23.799], [5.586, 6.039, 21.791], [2.864, 6.04, 21.986], [1.748, 4.291, 22.278], [5.452, 5.919, 19.55], [2.051, 6.247, 18.36], [0.043, 2.592, 19.66], [9.581, 6.037, 23.373], [5.626, 4.294, 23.75], [1.189, 4.538, 16.635], [1.637, 9.528, 18.104], [0.375, 7.793, 23.74], [4.354, 5.32, 17.58], [9.538, 0.106, 12.271], [1.748, 7.792, 22.27], [4.198, 0.815, 19.985], [8.434, 4.291, 23.802], [6.746, 0.696, 20.118], [0.375, 4.286, 23.748], [1.497, 6.76, 13.105], [1.003, 1.372, 14.658], [0.243, 9.483, 19.72], [8.099, 0.662, 18.576], [9.565, 4.407, 19.517], [6.997, 7.786, 22.272], [4.234, 7.678, 16.216], [2.861, 2.543, 21.99], [9.302, 9.563, 18.336], [4.161, 4.26, 19.811], [6.215, 4.067, 15.849], [0.337, 2.533, 21.792], [2.672, 4.248, 18.265], [8.116, 6.037, 21.98], [6.75, 7.837, 20.1], [5.582, 2.549, 21.79], [6.998, 0.791, 22.272], [2.861, 9.542, 21.978], [3.075, 7.989, 17.858], [5.624, 0.792, 23.739], [5.287, 2.543, 19.685], [5.414, 9.52, 19.618], [8.435, 7.784, 23.799], [6.546, 6.662, 15.022], [8.11, 2.543, 21.985], [3.185, 7.795, 23.797], [6.682, 4.209, 20.068], [4.332, 2.542, 23.376], [4.323, 7.683, 19.385], [1.746, 0.791, 22.272], [1.502, 0.735, 20.145], [3.185, 0.789, 23.798], [6.762, 9.457, 18.044], [0.334, 9.542, 21.786], [5.626, 7.791, 23.743], [8.175, 7.803, 18.426], [4.98, 5.724, 15.647], [3.184, 4.294, 23.807], [4.333, 6.042, 23.376], [0.387, 6.139, 19.641], [5.584, 9.537, 21.783], [8.356, 8.248, 16.373], [4.137, 9.838, 17.962], [9.475, 0.849, 20.049], [0.34, 6.036, 21.793], [9.191, 2.279, 18.01], [0.375, 0.786, 23.746], [8.108, 9.538, 21.99], [2.492, 1.028, 12.195], [5.355, 2.154, 16.181], [10.184, 6.048, 14.921], [10.024, 6.526, 17.685], [2.342, 1.812, 13.811], [1.52, 4.253, 20.035], [1.5, 7.873, 20.196], [10.128, 2.298, 16.05], [4.442, 10.306, 11.16], [1.396, 2.362, 18.121], [7.876, 4.107, 18.197], [9.224, 8.857, 11.626], [8.588, 2.683, 14.733], [6.248, 0.483, 15.294], [3.645, 1.704, 14.864], [6.966, 6.114, 18.167], [7.924, 4.795, 14.623], [3.929, 2.437, 17.907], [7.781, 1.01, 13.805], [7.772, 8.577, 11.118], [6.341, 8.83, 15.705], [6.58, 2.248, 18.079]]}, "structure_after_r2SCAN": {"cell_angstrom": [10.5, 10.5, 29.0], "elements": "Si O Si O O Si Si O Si O O O O Si O Si O O O O Si O Si O O Si Si Si O O O O Si O O Si O O O Si O O O Si O Si O O O O O O O Si Si O O O O O O O Si Si Si O Si O O Si O O Hf Hf Hf Hf Hf O O O Hf Hf O Hf Hf O O O O O O Hf O O O O O O Hf Hf O Hf O O O O O O Hf O O O Hf O Hf O Hf Hf O O O O O Hf O Hf O O O O O Hf Hf O Hf Hf O O O O O O O O O Lu O O V O O Lu O O Lu V O O O O Lu O Lu O Lu O", "tags": "1111001010010000000001011110000101010010101000101011001100011111111100112221222221112211211212121111121211121212221211212212121212211221211121221111111111111111111111", "positions_angstrom": [[7.873, 5.122, 8.834], [4.352, 2.522, 12.02], [8.334, 3.556, 11.509], [9.274, 3.855, 16.06], [0.617, 8.298, 5.685], [5.634, 7.336, 8.365], [3.568, 3.873, 12.578], [6.863, 6.361, 8.815], [9.504, 8.818, 15.236], [8.092, 10.269, 7.761], [0.619, 5.64, 5.82], [4.933, 8.078, 9.601], [3.835, 1.949, 5.194], [0.667, 4.243, 6.65], [4.625, 6.351, 7.539], [8.202, 0.136, 6.166], [4.425, 3.103, 7.436], [7.179, 9.641, 5.354], [0.771, 4.534, 8.249], [8.822, 2.155, 8.395], [4.677, 1.736, 8.274], [7.711, 4.192, 10.137], [8.435, 2.931, 7.028], [2.547, 9.487, 9.606], [4.334, 4.689, 13.702], [2.309, 6.323, 11.504], [3.855, 1.19, 11.164], [1.352, 7.004, 6.28], [7.817, 1.752, 6.044], [5.42, 7.312, 5.193], [9.778, 3.491, 6.328], [9.709, 2.717, 11.11], [3.579, 0.453, 5.837], [2.247, 3.192, 13.337], [2.006, 3.444, 6.218], [3.8, 8.862, 10.426], [9.753, 10.49, 5.686], [1.272, 7.04, 7.914], [3.187, 7.684, 11.36], [5.799, 8.831, 5.759], [8.886, 9.188, 13.763], [2.869, 7.014, 5.732], [0.546, 0.819, 9.876], [7.788, 0.97, 8.809], [6.238, 1.427, 8.598], [0.658, 9.84, 6.182], [9.992, 7.239, 12.614], [2.009, 0.063, 5.628], [9.332, 5.918, 8.862], [0.725, 9.852, 7.791], [8.277, 0.634, 10.285], [9.494, -0.299, 16.134], [3.978, 0.544, 7.415], [3.627, 3.347, 6.04], [10.645, 4.77, 16.18], [7.345, 2.513, 12.281], [5.976, 8.555, 7.352], [4.214, 4.76, 5.441], [7.401, 4.099, 7.551], [10.545, 8.863, 10.357], [0.47, 8.116, 14.883], [3.836, 1.761, 9.665], [0.484, 6.844, 13.839], [0.473, 5.976, 8.915], [9.775, 1.147, 10.816], [3.143, 4.916, 11.41], [0.968, 9.815, 9.388], [9.985, 6.881, 19.682], [4.566, 9.791, 5.276], [4.319, 6.324, 5.936], [8.71, 4.698, 12.547], [1.138, 6.187, 10.379], [7.514, 3.505, 21.993], [10.101, 1.752, 23.091], [4.851, 8.754, 23.084], [3.26, 0.001, 18.31], [10.104, 8.752, 23.089], [8.954, 0.006, 23.517], [6.105, 5.253, 21.508], [3.383, 5.254, 21.704], [2.267, 3.505, 21.995], [5.863, 5.124, 19.278], [2.374, 5.404, 18.017], [0.571, 1.813, 19.411], [10.1, 5.251, 23.09], [6.145, 3.508, 23.468], [1.301, 3.657, 16.416], [2.072, 8.807, 17.876], [0.895, 7.007, 23.457], [4.759, 4.629, 17.445], [9.782, 0.202, 12.149], [2.268, 7.005, 21.987], [4.699, 0.036, 19.735], [8.953, 3.505, 23.519], [7.267, -0.047, 19.797], [0.894, 3.5, 23.465], [1.836, 6.442, 13.061], [1.265, 0.848, 14.522], [0.688, 8.711, 19.454], [8.658, -0.084, 18.169], [10.05, 3.656, 19.388], [7.516, 7.0, 21.989], [4.38, 6.98, 16.105], [3.38, 1.757, 21.707], [9.747, 8.714, 18.093], [4.623, 3.423, 19.57], [6.129, 3.348, 15.37], [0.856, 1.747, 21.509], [3.128, 3.448, 18.072], [8.635, 5.251, 21.697], [7.272, 7.116, 19.818], [6.102, 1.763, 21.508], [7.518, 0.005, 21.989], [3.38, 8.756, 21.696], [3.37, 7.209, 17.836], [6.144, 0.006, 23.456], [5.83, 1.732, 19.392], [5.912, 8.764, 19.376], [8.954, 6.998, 23.517], [6.718, 6.043, 14.968], [8.63, 1.757, 21.702], [3.704, 7.009, 23.514], [7.145, 3.43, 19.817], [4.851, 1.756, 23.094], [4.793, 6.917, 19.219], [2.265, 0.005, 21.99], [2.007, -0.037, 19.892], [3.704, 0.003, 23.515], [7.194, 8.727, 17.783], [0.853, 8.756, 21.504], [6.145, 7.005, 23.46], [8.616, 7.038, 18.139], [5.112, 5.131, 15.449], [3.704, 3.508, 23.524], [4.853, 5.255, 23.093], [0.788, 5.352, 19.38], [6.103, 8.751, 21.501], [8.561, 7.695, 15.98], [4.627, 9.041, 17.695], [10.003, 0.056, 19.683], [0.86, 5.25, 21.51], [9.72, 1.672, 17.815], [0.894, 0.0, 23.463], [8.627, 8.752, 21.707], [2.522, 0.792, 12.053], [5.752, 1.386, 15.908], [10.625, 5.56, 14.766], [10.272, 5.723, 17.473], [2.536, 1.494, 13.689], [2.014, 3.495, 19.801], [2.04, 7.091, 19.85], [10.292, 1.747, 15.74], [4.55, 10.181, 11.123], [1.974, 1.62, 17.944], [8.408, 3.417, 18.065], [9.5, 8.785, 11.89], [8.528, 1.882, 14.629], [6.407, -0.382, 14.879], [3.912, 1.32, 14.64], [7.38, 5.346, 17.928], [7.901, 4.032, 14.348], [4.457, 1.647, 17.652], [7.752, 0.552, 13.261], [8.027, 8.605, 11.364], [6.348, 8.168, 15.802], [7.112, 1.546, 17.745]]}, "run_times": ["melt and quench of 2 cells with the learned potential PET-MAD, 64 runs (166 atoms): 2,154 to 5,784 s each on 4 vCPUs (AMD EPYC, Intel Xeon).", "r²SCAN relaxation, 128 runs (166 atoms): 105 to 1,331 s each on 16 vCPUs (AMD EPYC, Intel Xeon).", "HSE06 single point, 4 runs (166 atoms): 448 to 877 s each on 16 vCPUs (AMD EPYC, Intel Xeon)."]}